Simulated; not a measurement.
{"formula": "Sr2CuO2Br", "space_group": "R-3m", "property": "effective masses", "method": {"name": "r²SCAN without spin–orbit coupling or phonons, as the bare bands' conductivity masses, averaged over each edge's carriers at 300 K", "program": "The DFT code and BoltzTraP2 26.3.1", "known_error": "We have no test on bands as narrow as its holes', whose masses depend strongly on the functional, and whose real carriers often hop as small polarons, while in our tests the electrons' masses of 12 semiconductors were 8% off HSE06's."}, "notes": ["A carrier's mass is the harmonic mean over directions.", "The distance to the next band is the least at one k-point, among the states within 0.1 eV of the edge.", "Values are capped at 50 mₑ. A heavier mass is only rough, and the interpolation's noise can make it far too light.", "Coordinates of k are in the reciprocal axes of the conventional cell.", "The remaining notes are on the crystal's structure and ground state.", "r²SCAN puts Cu's and Ag's filled d levels too high, so such a compound's gap is typically 0.8 to 1.5 eV too narrow, and can close."], "caution": "Some of these results are doubtful; see the notes after them.", "structure": {"cell": {"a": 4.043, "c": 28.322}, "sites": [["Sr", "6c", 0, 0, 0.2475], ["Cu", "3a", 0, 0, 0], ["O", "6c", 0, 0, 0.0633], ["Br", "3b", 0, 0, 0.5]], "relaxed_in": "r²SCAN", "starting_structure": "a measured one from the Crystallography Open Database"}, "values": {"electron_mass_mₑ": 1.0, "electron_masses_by_direction_mₑ": {"in the ab plane": 0.89, "along c": 1.5}, "electron_density_of_states_mass_mₑ": 1.6, "effective_density_of_conduction_states_at_300_K_per_cm3": 5.3e+19, "conduction_bottom_at": "Γ", "distance_to_the_next_conduction_band_eV": 1.42, "hole_mass_mₑ": 18, "hole_masses_by_direction_mₑ": {"in the ab plane": 12, "along c": "over 50"}, "hole_density_of_states_mass_mₑ": 26, "effective_density_of_valence_states_at_300_K_per_cm3": 3.3e+21, "valence_top_at": "zone-boundary point k = (0.5, 0, 0.5)", "distance_to_the_next_valence_band_eV": 0.05}, "ground_state": {"method": "r²SCAN", "program": "dft", "energy_above_hull_meV_per_atom": 0, "magnetic_order": "none"}, "notes_on_the_results": {"notes": ["Holes, whose edge lies at the zone-boundary point k = (0.5, 0, 0.5): 12.2 mₑ in the ab plane and 600 along c, with a harmonic mean of 18.2. Their density-of-states mass, with all bands and valleys, is 25.8 mₑ. At the edge's own wavevector, the next band lies 0.13 eV lower. Among the states within 0.1 eV of the edge, that vertical distance falls to about 0.05 eV.", "HSE06 puts the valence top near k = (0.3, 0.3, 0), so the holes' masses may differ from these."]}, "run_times": {"this_property": ["r²SCAN single point with band energies, 3 runs (6 atoms, 100 k-points): from 9 s (bands at 50 k-points) to 18 s (bands at 162 k-points) on 4 vCPUs (AMD EPYC), summing to 41 s.", "r²SCAN single point with band energies, 2 runs (6 atoms, 100 k-points, bands at 320 k-points): 8 to 10 s each on 16 vCPUs (AMD EPYC).", "BoltzTraP2, band interpolation and Boltzmann transport (6 atoms, 4 bands, 335 irreducible k-points): 9 s on 4 vCPUs (AMD EPYC).", "Together these used 8.1 vCPU-minutes."]}}